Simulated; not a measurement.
{"formula": "SrPt3In6", "space_group": "P2_1/m", "property": "orbital make-up of the electronic states", "method": {"name": "r²SCAN, with Löwdin's projections of the states", "program": "our DFT code", "known_error": "In our tests on 61 crystals, our DFT code and VASP agreed within 0.05 eV on a centre and 1 point on a share nine times in ten, but another choice of orbitals often changes a share by 10 to 60% of itself, and typically moves a centre by 0.1 eV, or by 0.3 for an early metal's d and 0.7 for a metal's p."}, "notes": ["Our DFT code projects the states on free atoms' orbitals, made orthogonal by Löwdin's method, and our own script averages over energy, so counts and shares are approximate.", "A shell's centre is the mean energy of the middle 80% of its filled states, over all its element's atoms, and its marks are the means around their 10% and 90% points. Its count includes its share of the bonds, so a formally empty shell has one too.", "Energies are from the Fermi level, and states are counted down to −12 eV, or −17 for In 5s and In 5p. A shell may have gaps between its marks, so its centre is a mean and needn't be a level. Weight in a distant band can pull a mark far out, and the centre too.", "Densities of states are of both spins, and are converged to about 5%, except beside narrow peaks and in dips. Those at the Fermi level are averaged over about 0.1 eV, so beside a steep edge they take in its tail.", "The rest of the states lies in shells that aren't named, such as most elements' outer s, or in no orbital, as between the atoms. Most metals' empty p shells aren't projected on, so their neighbours' counts and shares take in part of that weight.", "The empty d shell of Sr is projected on for the shares, and not for the counts.", "The d shell of Sr is wide enough to take in part of the neighbours' states, so its weight at the Fermi level can be too high.", "These states are calculated without spin–orbit coupling, which would split In 5p and Pt 5d."], "values": {"filled_shells": {"Pt 5d": {"electrons_per_atom": 9.1, "centre_eV": -3.36, "lower_mark_eV": -4.8, "upper_mark_eV": -2.1}, "In 5s": {"electrons_per_atom": 1.2, "centre_eV": -5.62, "lower_mark_eV": -8.6, "upper_mark_eV": -1.4}, "In 5p": {"electrons_per_atom": 2.0, "centre_eV": -3.28, "lower_mark_eV": -7.3, "upper_mark_eV": -0.5}}, "states_at_the_fermi_level_per_eV_per_atom": 0.42, "mean_states_per_eV_per_atom_in_ranges_from_the_fermi_level": {"−1.5 to 0 eV": 0.42, "−0.3 to 0 eV": 0.41, "0 to 0.3 eV": 0.39, "0 to 1.5 eV": 0.35}, "shares_at_the_fermi_level_percent": {"In 5p": 57, "Pt 5d": 16, "Sr 4d": 11, "In 5s": 9, "the rest": 7}, "states_at_the_fermi_level_per_eV_per_atom_of_its_element": {"Sr 4d": 0.46, "Pt 5d": 0.22, "In 5s": 0.067, "In 5p": 0.4}}, "structure": {"cell": {"a": 10.126, "b": 4.443, "c": 10.441, "beta": 95.21}, "sites": [["Sr", "2e", 0.082, 0.25, 0.2247], ["Pt", "2e", 0.1287, 0.25, 0.6535], ["Pt", "2e", 0.4887, 0.25, 0.343], ["Pt", "2e", 0.7057, 0.25, 0.979], ["In", "2e", 0.1574, 0.25, 0.9206], ["In", "2e", 0.367, 0.25, 0.5582], ["In", "2e", 0.4486, 0.25, 0.0834], ["In", "2e", 0.6608, 0.25, 0.7127], ["In", "2e", 0.7277, 0.25, 0.2451], ["In", "2e", 0.8857, 0.25, 0.516]], "relaxed_in": "r²SCAN", "starting_structure": "a calculated one from the Alexandria database"}, "ground_state": {"method": "r²SCAN", "program": "our DFT code", "energy_above_hull_meV_per_atom": 63, "magnetic_order": "none"}, "notes_on_the_results": {"notes": ["Within 1.5 eV of the Fermi level the density of states, per eV and atom and averaged over about 0.1 eV, is highest (0.46) at −1.25 eV. Within 1.5 eV of the Fermi level it is lowest (0.32) at +0.70 eV."]}, "run_times": {"this_property": ["Our DFT code, r²SCAN single point with density of states, 2 runs (20 atoms, 128 k-points, 735-point k-mesh for the density of states): 3.0 to 4.0 min each on 16 vCPUs (Intel Xeon).", "Of these, the runs added for the analysis of the shells (methods run: r²SCAN) used 49 vCPU-minutes.", "Of these, the runs added for the analysis of the Fermi level (methods run: r²SCAN) used 64 vCPU-minutes.", "A calculation may also rest on runs that weren't added for it."]}}